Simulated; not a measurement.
{"formula": "PtS2", "space_group": "P-3m1", "property": "the band gap in LAK, TASK, mTASK or HLE17, semilocal stand-ins for a hybrid", "method": {"name": "a meta-GGA made for gaps, starting from the crystal as relaxed in r²SCAN+rVV10", "program": "VASP 6.6.1", "settings": {"functional": "mTASK"}, "run_in": "mTASK", "in_general": "Each meta-GGA is self-consistent on the ground state's structure and magnetic order, without spin–orbit coupling. In our tests against measured gaps, mean errors for s–p semiconductors and wide-gap insulators were: TASK +0.1 and −0.5 eV, mTASK +0.4 and +0.5, LAK −0.2 and −2.4, HLE17 −0.3 and −1.7, and r²SCAN −0.6 and −2.5. All were low for oxides with empty d shells, and TASK averaged −0.7 in oxides and fluorides. VASP gives the levels, and our own scripts find the band edges. Any check in GPAW calls Libxc through a wrapper of our own for LAK and HLE17, and makes some of its PAW files afresh."}, "structure": {"cell": {"a": 3.552, "c": 5.127}, "sites": [["Pt", "1a", 0, 0, 0], ["S", "2d", "1/3", "2/3", 0.2391]], "relaxed_in": "r²SCAN+rVV10", "starting_structure": "a measured one from the Crystallography Open Database"}, "values": {"band_gap_in_mTASK_in_eV": 1.21, "excess_of_the_least_direct_gap_over_the_band_gap_in_mTASK_in_eV": 0.26}, "notes_on_the_results": {"notes": ["Band gap in mTASK, by VASP, on the structure that r²SCAN+rVV10 gave: 1.21 eV, indirect, from Γ to a point near k = (0, 0.27, 0.31). The least direct gap is 1.47 eV, at a point near k = (0, 0.25, 0.28). Here k is in the reciprocal axes of the conventional cell.", "Band gap in r²SCAN+rVV10 itself, by our DFT code in the ground state: 0.78 eV, indirect, from a point near k = (0, 0.17, 0.17) to a point near k = (0, 0.28, 0.29)."]}, "run_times": {"this_calculation": ["VASP, mTASK ground state and band-edge search (3 atoms, 384 k-points): 40 s on 16 vCPUs (AMD EPYC)."]}}